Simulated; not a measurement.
{"formula": "TiIrGe", "space_group": "Pnma", "property": "surface energy and work function", "of": {"face": "(1 0 0)", "termination": "Ti, with Ir at 0.79 Å beneath it as cut"}, "method": {"name": "r²SCAN on a slab", "program": "dft", "known_error": "In our r²SCAN tests, work functions were 0.2 eV too low on average and up to 0.7 (37 faces of 16 crystals), and five elements' mean surface energies within 21% of measurement; compounds' are untested."}, "notes": ["The surface stress is rough: in our test on one face of a metal, it went from 0.8 to 1.9 N/m with the mesh and the thickness.", "The cut breaks 20.7 Ti–Ir (2.93 to 2.98 Å), 13.8 Ti–Ge (2.72 Å), 13.8 Ti–Ti (3.28 to 3.42 Å), 6.9 Ir–Ge (2.52 Å) and 6.9 Ir–Ir (2.90 Å) bonds per nm², for the two new faces together.", "The slab is bare and stoichiometric. A learned potential (PET-OMat) chose its cut and starting positions, from which r²SCAN relaxed it. A reconstruction may have been missed, and no other thickness was tried.", "The values leave out spin–orbit coupling."], "values": {"surface_energy_J_per_m2": 1.77, "work_function_eV": 3.56, "tensile_surface_stress_averaged_over_directions_N_per_m": -2.7, "outer_atoms_move_out_from_slab_middle_A": {"Ti": -0.47}}, "structure": {"cell": {"a": 6.295, "b": 3.943, "c": 7.363}, "sites": [["Ti", "4c", 0.0273, 0.25, 0.188], ["Ir", "4c", 0.1535, 0.25, 0.5612], ["Ge", "4c", 0.2598, 0.25, 0.8791]], "relaxed_in": "r²SCAN", "starting_structure": "a calculated one from the Materials Project", "slab": {"atoms": 24, "thickness_A": 12.6, "surface_cell": {"a": 3.94, "b": 7.36, "gamma": 90.0}}}, "ground_state": {"method": "r²SCAN", "program": "dft", "energy_above_hull_meV_per_atom": 0, "magnetic_order": "none"}, "run_times": {"this_property": ["The learned potential PET-OMat, first guess at the structure, which DFT may not use (12 atoms): 8 s on 4 vCPUs (Intel Xeon).", "The learned potential PET-OMat, screening and relaxations of candidate slabs, 4 runs (at most 112 atoms): from 57 s (1 face) to 4.0 min (13 faces) on 16 vCPUs, summing to 7.3 min.", "r²SCAN relaxation in a fixed cell (24 atoms, 50 k-points, cell with vacuum, 7 steps): 81 s on 4 vCPUs (Intel Xeon 6975P-C).", "r²SCAN relaxation in a fixed cell (36 atoms, 40 k-points, cell with vacuum, 8 steps): 81 s on 16 vCPUs (AMD EPYC).", "r²SCAN single point (24 atoms, 112 k-points, cell with vacuum): 40 s on 16 vCPUs (AMD EPYC).", "r²SCAN single point, 3 runs: from 60 s (12 atoms, 1,176 k-points) to 5.0 min (36 atoms, 84 k-points, cell with vacuum) on 4 vCPUs (Intel Xeon), summing to 7.6 min.", "r²SCAN relaxation in a fixed cell (24 atoms, 60 k-points, cell with vacuum, 8 steps): 59 s on 16 vCPUs (AMD EPYC).", "r²SCAN single point, 2 runs: 17 s (12 atoms, 1,134 k-points) and 36 s (24 atoms, 126 k-points, cell with vacuum) on 16 vCPUs (AMD EPYC).", "Together these used 3.6 vCPU-hours.", "These runs were for 3 cuts of its faces together."]}}